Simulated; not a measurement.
{"film": "amorphous In–W–Zn oxide (In:W:Zn = 3:1:2)", "defect": "an oxygen vacancy", "series": "Oxygen vacancies in amorphous In–W–Zn oxide (In:W:Zn = 3:1:2), from site to site", "method": "Plane-wave PAW DFT in our DFT code, at the one k-point (¼, ¼, ¼) and at the film's own fixed lattice. r²SCAN found the structures, with the middle of a smooth cutoff at 330 eV in the searches and then at 540 eV. HSE06, DD-PBE0 and HISS are single points at those structures, at 510 eV. DD-PBE0 has 1/ε∞ = 0.254 of exact exchange, by the film's calculated ε∞, and HISS is a double range-separated hybrid. An even number of electrons was relaxed without spin, and then tested for a lower magnetic state in r²SCAN, but in the hybrids' single points only at saddles with a narrow gap, and where W has about a fifth or more of r²SCAN's highest filled level. \"HSE06, relaxed\" is no single point, but has each structure converged again in HSE06. At each charge DFT relaxed starting structures about the site, and for a full shell that stayed there a learned potential proposed more. The lowest form at the site was taken, which needn't be the lowest in the cell. Where hops were searched, it then settled, step by step, into any lower minimum that it reaches with its electrons kept, either over less than 0.2 eV or, if that minimum is no hop away, by a way no higher than its lowest hop. Values are for the settled form unless they say otherwise. No search was made for single electrons on one or two W ions, which r²SCAN may not hold. A vacancy lies at that O site of the perfect film which is left over when all O are matched to those by the least movement, so it can move while trapped electrons stay on some of the same metals. An ionised one often settles at another site, and its main level then includes that move. Annealing, which wasn't done, would let an ionised one find lower sites and the glass close up further about it, and so raise its levels. Where no other start held two electrons, some moved metals or an O by 1 to 3 Å to make room for them, and how fast such a form arises is unknown. A formation energy has the Fermi level at the conduction edge, counts O from ½O₂ and H from ½H₂ at rest, and has Kumagai and Oba's correction for a charge's images. A level (q/q′) is the Fermi level at which those charges tie. Levels are counted from the same method's conduction edge in the perfect cell, with its atoms at rest, so a negative one is in the gap and a positive one in the band. That edge is at Γ, from a 2×2×2 mesh. Electrons that spread over more than a quarter of the atoms are the band's, and give no value. Atoms' shares and charges, lengths and harmonic wavenumbers are r²SCAN's. A free energy adds the ideal gas and three modes for each atom that comes or goes, and no other change in the film's vibrations or edges. To see whether the glass itself had relaxed, each full shell's form was undone, with any missing O put back in the best of up to 25 holes. A form one hop away wasn't, and may include such a gain. It's the end of one of the lowest few hops, and others may end lower. A metal counts as bonded to O and to H within 2.65 and 2.45 Å for In, 2.55 and 2.25 Å for W and 2.5 and 2.25 Å for Zn. A bond to O is broken or made if it passes that by 0.15 Å on both sides. Coordinates are in Å from the O, the vacant site, the H or the middle of two H.", "film's_making": "The film is modelled by 6 cubic and periodic cells of 155 atoms, with no surface and no hydrogen of their own. They're fully oxidised (In at +3, W at +6, Zn at +2), so no cation dopes them, and they have no carriers. A learned potential cooled each from a melt, at 30 K/ps from 1,900 to 700 K, at no pressure. Its cations began mixed at random, and cells so small can't show whether they would separate. r²SCAN relaxed the cells to zero pressure, though a cube keeps a shear stress, mostly of 1 to 2 GPa, and aged them: it put a vacancy (neutral, and +2) or a proton at each O, or a hydride beside each metal atom, relaxed, undid that and relaxed again, and kept forms that were over 0.04 eV lower with no O–O or metal–metal bond. A wider search can still find lower ones. A sputtered or ALD film isn't made so, and its structure may differ.", "known_errors": "A random sample of defects was repeated, across some tens of amorphous oxides of In or Sn with various other cations. At the same structures, 34 r²SCAN levels differed in VASP by 0.03 eV, and 70 formation energies by 0.05 (root mean squares; 2 and 4% of the gap). From each method's conduction edge, 136 levels lay on average 0.53 eV higher in r²SCAN than in the RPA with G₀W₀'s edge, and 0.38 higher in HSE06 (20 and 14% of G₀W₀'s gap). DD-PBE0's and HISS's differed from the RPA's by 2 and 4% of it (root mean squares), though their gaps are 19 and 23% wider. None of those was a one-electron level, or that of a hydroxyl's own search. The following tests are of the same methods in amorphous In–Ga–Zn oxides, and not in this film. At 34 sites r²SCAN's search was repeated with twice the effort and another seed. Of their 60 forms, 49 kept their energy within 0.05 eV. Seven came out lower, by up to 0.4 eV (about 30% of r²SCAN's gap), and four higher, by up to 0.75. Forms in five compositions were relaxed again in cells eight times as large, in r²SCAN at the lower cutoff and with no new search. Some bare vacancies then gave their electrons to the band, and fell by 0.4 to 1.5 eV (30% of r²SCAN's gap or more), so the small cell can hold forms that a film wouldn't. They were all three neutral ones whose filled level lay within 0.3 eV of the conduction edge, three of 13 from there to 0.7, and seven of nine at +1 within 0.6, but none of 13 deeper forms. With electrons kept at the defect, 39 levels moved by 0.05 eV (root mean square; 4% of that gap), and 81 formation energies by 0.06, but 20 others, in which more than five atoms move over 0.5 Å, by 0.18 (15%). Where the ionised vacancy barely stays at its site, how far it settles depends on the search. ", "lab_check": "Nothing that this method gives for defects in this film has been checked against measurements. Against six measured amorphous oxides with Sn or Mg, HSE06's gaps were on average 31% too narrow, and HISS's and DD-PBE0's 12 and 15% off (root mean squares). What follows is of the same method in oxides of In, Ga and Zn alone. We found no measured thermodynamic level or formation energy of this defect in an amorphous film, so those and their trends with composition are unchecked. In crystalline ZnO, each method makes the vacancy deep, with no stable +1 charge, as is observed. Its filled level's depth there was 32% (1.0 eV) less than its absorption peak's energy in HSE06, which misses our bar of 0.8 eV, and 9 to 11% less in DD-PBE0 and HISS. With no bar set, 53 neutral vacancies' filled levels in amorphous InGaZnO₄ were compared with the mean optical depths of states in two sorts of transistor, which were put down to vacancies only by comparison with DFT. On average HSE06's were 17 and 31% too shallow, DD-PBE0's 36 and 13% too deep, and HISS's within 15%. HSE06's gap of amorphous InGaZnO₄ is 21% under measured ones, and DD-PBE0's and HISS's are 8 to 9% over.", "cell": {"atoms": "In30 W10 Zn20 O95", "side_Å": 12.61, "film's_density_g/cm³": 6.67}, "site": "cell 3, site 122 (WZn), an O that was chosen at random, apart from its cell's others", "that_O_in_the_perfect_film": {"its_metals_(and_how_many_O_each_has)": "W at 1.78 Å (5 O), Zn at 2.04 Å (4 O)", "Bader_charge_e": -1.08, "electron's_potential_energy_over_the_mean_at_O_eV": -0.37, "atoms_within_3.5_Å_xyz": "O 0.00 0.00 0.00; W -0.50 -0.63 -1.59; Zn 0.31 2.02 0.05; Zn 1.10 -1.90 1.41; O -2.36 -0.01 -1.46; O 1.07 -1.65 -1.96; O -0.11 0.61 -2.81; O 1.92 -0.34 2.24; O -0.17 -2.94 0.36; O -1.30 -0.47 2.67; O 1.80 2.19 -1.12; O -2.64 1.17 1.13; O -0.18 2.50 1.94; O -1.44 -2.18 -2.11; O -1.31 3.07 -0.53; Zn -2.77 1.79 -0.85"}, "cell's_gap_eV": {"r²SCAN": 1.84, "HSE06": 2.94, "DD-PBE0": 3.7, "HISS": 3.83, "HSE06, relaxed": 3.01}, "calculated_static_permittivity_in_the_correction": 18.7, "charges": [{"charge": "+2", "starting_structures": "24, of which 24 went to another place or bonding", "has_settled_at_another_O_site": {"its_metals_(and_how_many_O_each_has)": "Zn at 2.00 Å (4 O), Zn at 2.03 Å (4 O), In at 2.15 Å (5 O), In at 2.26 Å (6 O)", "Bader_charge_e": -1.26, "electron's_potential_energy_over_the_mean_at_O_eV": 0.42}, "from_the_chosen_site_Å": 3.57, "film's_change": {"furthest_move": "O by 3.49 Å", "move_over_0.5_Å": "10 O, 4 Zn and 1 In", "bonds_broken": "7 In–O and 2 Zn–O", "bonds_made": "3 In–O, 1 W–O and 7 Zn–O"}, "atoms_within_3.5_Å_xyz": "O 1.45 -1.10 -1.46; O 1.52 -0.11 1.86; In 0.83 0.82 -2.20; Zn 0.68 -2.41 -0.17; In 1.16 1.97 1.21; O -1.26 0.91 -2.08; O -2.59 -0.59 0.06; O 2.26 1.51 -0.57; Zn -2.24 0.93 1.37; O -0.73 2.09 1.94; Zn 3.20 -0.23 -0.96; O -2.69 2.24 -0.20", "formation_energy_eV": {"r²SCAN": 3.21, "HSE06": 3.49, "DD-PBE0": 4.19, "HISS": 4.64, "HSE06, relaxed": 3.47}, "of_which_the_images'_correction_in_r²SCAN_eV": 0.31}, {"charge": "+1", "starting_structures": "3, of which 2 gave electrons to the conduction band", "trapped_electrons": {"of_the_highest_filled_level": "W with 4 O has 51% (and gains 0.47 e)"}, "film's_change": {"furthest_move": "Zn by 0.41 Å", "bonds_made": "1 Zn–O"}, "trapped_electrons'_Kohn–Sham_level_eV": {"r²SCAN": -1.01, "HSE06": -1.81, "DD-PBE0": -2.57, "HISS": -2.68, "HSE06, relaxed": -1.86}, "formation_energy_eV": {"r²SCAN": 5.07, "HSE06": 5.11, "DD-PBE0": 5.46, "HISS": 5.68, "HSE06, relaxed": 5.13}, "of_which_the_images'_correction_in_r²SCAN_eV": 0.08}, {"charge": "0", "starting_structures": "26, of which 5 went to another place or bonding", "trapped_electrons": {"of_the_highest_filled_level": "W with 4 O has 31% (and gains 0.63 e), Zn with 3 O has 20% (and gains 0.37 e)", "closest_of_those_metals": "W–Zn at 2.71 Å, against 3.20 in the perfect film"}, "has_settled_at_another_O_site": {"its_metals_(and_how_many_O_each_has)": "W at 1.77 Å (5 O), Zn at 2.00 Å (4 O)", "Bader_charge_e": -1.07, "electron's_potential_energy_over_the_mean_at_O_eV": -0.35}, "from_the_chosen_site_Å": 2.88, "film's_change": {"furthest_move": "O by 2.80 Å", "move_over_0.5_Å": "5 O and 1 Zn", "bonds_broken": "2 Zn–O", "bonds_made": "2 In–O and 2 Zn–O"}, "atoms_within_3.5_Å_xyz": "Zn 1.58 0.13 -0.31; W -0.22 -1.23 1.18; O -1.74 -0.27 0.64; O 1.50 -1.30 -1.87; O 1.21 -2.38 0.80; O 0.24 -0.52 2.72; O -0.43 1.10 -2.80; In -0.25 -1.02 -2.85; O 2.09 1.75 -1.36; O 1.92 1.72 1.73; O -1.37 -2.73 0.80; O -1.94 -1.67 -1.95; Zn 0.41 1.49 2.86; O -1.47 2.81 -0.87; Zn -2.59 1.20 1.71; Zn 1.76 2.87 0.18; O 3.44 -0.30 0.39", "trapped_electrons'_Kohn–Sham_level_eV": {"r²SCAN": -0.49, "HSE06": -1.1, "DD-PBE0": -1.82, "HISS": -1.68, "HSE06, relaxed": -1.27}, "formation_energy_eV": {"r²SCAN": 4.27, "HSE06": 4.13, "DD-PBE0": 4.15, "HISS": 4.43, "HSE06, relaxed": 4.13}, "formation_energy_at_the_chosen_site,_before_it_settles_eV": {"r²SCAN": 5.01, "HSE06": 4.73, "DD-PBE0": 4.74, "HISS": 5.02, "HSE06, relaxed": 4.67}}], "level_(+2/0)_from_the_conduction_edge_eV": {"r²SCAN": 0.53, "HSE06": 0.32, "DD-PBE0": -0.02, "HISS": -0.11, "HSE06, relaxed": 0.33}, "stable_charge_at_the_conduction_edge,_before_any_hop": {"r²SCAN": "+2", "HSE06": "+2", "DD-PBE0": "0", "HISS": "0", "HSE06, relaxed": "+2"}, "those_methods_agree_on_it": false, "levels_with_every_charge_at_the_chosen_site_eV": {"(+1/0)": {"r²SCAN": -0.07, "HSE06": -0.37, "DD-PBE0": -0.71, "HISS": -0.66, "HSE06, relaxed": -0.46}}, "notes": ["At charge +2, the film doesn't go back once the defect is undone, but in r²SCAN stays 0.06 eV over where it began."], "note_on_the_runs": "A run of rough relaxations has up to four, with the time of all and the steps of the longest.", "run_times": ["rough r²SCAN relaxations of a search, in our DFT code, 48 runs (154 to 155 atoms): 67 to 2,585 s each on 4 vCPUs (AMD EPYC, Intel Xeon).", "relaxations with a learned potential, and not DFT (154 atoms): 4 s on one shared H100.", "r²SCAN relaxation and single point, in our DFT code, 7 runs (154 to 155 atoms): 223 to 1,749 s each on 8 vCPUs (AMD EPYC, Intel Xeon).", "single points in HSE06, DD-PBE0, HISS, with the search for lower states, in our DFT code, 5 runs (154 to 155 atoms): 48 to 155 s each on one H100.", "HSE06 relaxation and single point, in our DFT code, 5 runs (154 to 155 atoms): 24 to 62 s each on one H100.", "the molecule O₂ in each method, in our DFT code (2 atoms): 59 s on one H200.", "r²SCAN force constants by finite differences, in our DFT code (155 atoms): 174 s on 8 vCPUs (AMD EPYC).", "single points in r²SCAN, HSE06, DD-PBE0, HISS, with the search for lower states, in our DFT code (155 atoms): 117 s on one H100.", "single points in HSE06, with the search for lower states, in our DFT code (155 atoms): 39 s on one H100."]}